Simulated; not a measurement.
{"formula": "Rb2PdF6", "space_group": "P6_3mc", "property": "Bader charges", "method": {"name": "r²SCAN, with Bader's analysis of the density", "program": "our DFT code", "known_error": "In our tests on over 100 crystals, our DFT code's and VASP's mean charges of an element differed by 0.01 e in the median, and by about 0.3 e at most, in perchlorates, where our DFT code's match a calculation with all the electrons."}, "notes": ["A Bader charge is not an oxidation state: in a salt it's usually smaller, and in an alloy it also counts how the atoms share the space.", "Our own script averages the atoms' charges, and gives any maximum of the density on a bond between two like atoms of a non-metal or metalloid to those atoms.", "The remaining notes are on the crystal's structure and ground state.", "In our tests on compounds of Rh, Ir, Pd, Pt or Au with oxygen or a halogen, the gap in r²SCAN was typically 30 to 50% narrower than HSE06's, which may itself be too wide."], "structure": {"cell": {"a": 5.972, "c": 9.681}, "sites": [["Rb", "2a", 0, 0, 0], ["Rb", "2b", "1/3", "2/3", 0.2291], ["Pd", "2b", "1/3", "2/3", 0.8476], ["F", "6c", 0.178, 0.822, 0.7385], ["F", "6c", 0.484, 0.516, 0.9626]], "relaxed_in": "r²SCAN", "starting_structure": "a calculated one from the Materials Cloud three-dimensional crystals database, as copied in the data set Massive Atomic Diversity"}, "values": {"mean_charges_e": {"Rb": 0.93, "Pd": 1.86, "F": -0.62}, "mean_basin_volumes_Å3": {"Rb": 24.3, "Pd": 10.2, "F": 15.0}}, "ground_state": {"method": "r²SCAN", "program": "our DFT code", "energy_above_hull_meV_per_atom": 0, "magnetic_order": "none"}, "run_times": {"this_property": ["Our DFT code, r²SCAN single point with Bader charges (18 atoms, 196 k-points): 25 s on 4 vCPUs (AMD EPYC)."]}}